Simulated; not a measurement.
{"formula": "KHfF5", "space_group": "Immm", "property": "relaxed structure and formation energy", "method": {"name": "r²SCAN", "program": "dft", "known_error": "On oxides and halides in our tests, it missed measured formation enthalpies by 0.07 eV per atom and volumes by 1% on average. Its competing phases and elements may have used any of our builds. Put on one zero, their energies agreed within 0.13 meV per atom in nine of ten, but about one magnetic run in fifty ended in another state."}, "notes": ["A learned potential took the relaxation's first steps, and DFT finished it. No distortion of lower symmetry was looked for, except any that an order of spins or orbitals brings, so the crystal may be unstable against one.", "The values with spin–orbit coupling rest on a further run, with no atom moved. All the others leave it out.", "The hull is built from a list of measured and predicted phases of these elements, in the same method. Most of those were relaxed by a learned potential and then loosely by DFT, which in a few left the potential's cell as it was.", "In our tests the cohesive energies of 22 transition metals missed by 0.4 eV per atom on average, and a compound carries its elements' errors in proportion.", "A label such as F1 counts that element's sites, in the structure's order.", "The formation energy is relative to bcc K, hcp Hf and F₂ molecules.", "The gap of a halide in r²SCAN is typically 25 to 35% too narrow, by our tests."], "structure": {"cell": {"a": 4.145, "b": 7.435, "c": 9.093}, "sites": [["K", "2a", 0, 0, 0], ["Hf", "2c", 0.5, 0.5, 0], ["F", "2d", 0.5, 0, 0.5], ["F", "4h", 0, 0.2669, 0.5], ["F", "4i", 0, 0, 0.284]], "relaxed_in": "r²SCAN", "before_relaxation": {"source": "a calculated one from the Alexandria database", "space_group": "Immm", "cell": {"a": 4.161, "b": 7.567, "c": 9.155}, "sites": [["K", "2a", 0, 0, 0], ["Hf", "2c", 0.5, 0.5, 0], ["F", "2d", 0.5, 0, 0.5], ["F", "4h", 0, 0.2634, 0.5], ["F", "4i", 0, 0, 0.2847]]}}, "values": {"formation_energy_eV_per_atom": -3.788, "energy_above_hull_meV_per_atom": 75, "cohesive_energy_eV_per_atom": 5.45, "band_gap_eV": 7.53, "gap_is_direct": true, "least_direct_gap_eV": 7.53, "density_g_per_cm3": 3.7, "volume_Å3_per_atom": 20.02, "magnetic_order": "none", "formation_energy_with_spin_orbit_eV_per_atom": -3.786, "band_gap_with_spin_orbit_eV": 7.45, "least_direct_gap_with_spin_orbit_eV": 7.45, "dimensions_of_bonding": 3, "is_polar": false, "nearest_neighbours_Å": {"Hf–F": 1.96, "K–F": 2.58}, "neighbours": {"K": "6 F (2 at 2.58 and 4 at 2.70 Å) [KF₆ octahedron, angles 80 to 100°]", "Hf": "6 F (2 at 1.96, 2 at 1.98 and 2 at 2.07 Å) [HfF₆ octahedron]", "F1": "2 Hf at 2.07 Å (180° apart)", "F2": "1 Hf at 1.98 Å and 2 K at 2.70 Å", "F3": "1 Hf at 1.96 Å and 1 K at 2.58 Å"}, "lowest_mixture_of_other_formulas": [{"formula": "K2HfF6", "space_group": "C2/c", "share_of_atoms": 0.643, "formation_energy_eV_per_atom": -3.712, "structure_is_from": "the Materials Project"}, {"formula": "HfF4", "space_group": "P4_2/m", "share_of_atoms": 0.357, "formation_energy_eV_per_atom": -4.076, "structure_is_by_analogy": true}], "energy_above_that_mixture_meV_per_atom": 55}, "notes_on_the_results": {"notes": ["Through its 6 F, Hf shares corners with 2 Hf (Hf–F–Hf 180°). That count leaves out K.", "The crystal lies 75 meV per atom above another structure of this formula, one built by analogy with a form of KZrF₅, in space group P-1. That structure has a formation energy of −3.863 eV per atom and 13.5 Å³ per atom, and is listed with 42 atoms in its primitive cell. On its own mesh of k-points, that structure's gap is 7.3 eV in r²SCAN.", "The HfF₄ in the mixture lies 6 meV per atom below a measured form, which is in space group C2/c (COD 1539700).", "The relaxed crystal is itself among the listed phases, one from Alexandria.", "No moments survive from a start with parallel spins.", "The band gap is direct, at Γ."]}, "run_times": {"relaxation_and_ground_state": ["The learned potential PET-MAD, first guess at the structure, which DFT may not use (7 atoms): 12 s on 4 vCPUs (AMD EPYC).", "r²SCAN single point, 3 runs (7 atoms): from 5 s (45 k-points) to 11 s (288 k-points) on 4 vCPUs, summing to 25 s.", "r²SCAN relaxation (7 atoms, 72 k-points, 5 steps): 12 s on 4 vCPUs (Intel Xeon).", "r²SCAN single point with band energies, 2 runs (7 atoms, 72 k-points): 6 s (bands at 4 k-points) and 13 s (bands at 76 k-points) on 4 vCPUs.", "r²SCAN+SOC single point with band energies (7 atoms, 45 k-points, bands at 9 k-points): 9 s on 4 vCPUs (AMD EPYC).", "Together these used 5.1 vCPU-minutes."]}}